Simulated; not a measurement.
{"formula": "CsCu2I3", "space_group": "Cmcm", "property": "relaxed structure and ground state", "method": {"name": "r²SCAN", "program": "dft", "spin_orbit_shift_from": {"band gap": "r²SCAN+SOC", "formation energy": "r²SCAN+SOC"}, "in_general": "The crystal is relaxed with density functional theory in a plane-wave PAW code, using r²SCAN, a meta-GGA functional, with spin. DFT starts from a learned potential's guess (PET-MAD or PET-OMat) where that lies near the starting structure, and from the starting structure too where the guess goes far. A few collinear magnetic orders are tried wherever a moment survives, and the relaxation keeps the starting symmetry unless such an order lowers it. All this is at 0 K, for perfectly ordered crystals, without zero-point energy, spin–orbit coupling, a Hubbard U or long-range dispersion forces.", "caveats": ["r²SCAN binds monovalent Cu in halides too weakly against divalent Cu and the metal, by 0.3 to 0.5 eV for each Cu atom in our tests against measurement. So it makes the real CuCl, CuBr and CuI unstable, and halides with less Cu too stable."]}, "notes": ["r²SCAN binds monovalent Cu in halides too weakly against divalent Cu and the metal, by 0.3 to 0.5 eV for each Cu atom in our tests against measurement. So it makes the real CuCl, CuBr and CuI unstable, and halides with less Cu too stable."], "values": {"volume_Å3_per_atom": 35.73, "density_g_per_cm3": 4.96, "formation_energy_eV_per_atom": -0.74, "cohesive_energy_eV_per_atom": 2.78, "band_gap_eV": 2.36, "least_direct_gap_eV": 2.36, "formation_energy_with_spin_orbit_eV_per_atom": -0.726, "band_gap_with_spin_orbit_eV": 2.3, "magnetic_order": "none"}, "structure": {"cell": {"a": 10.14, "b": 13.411, "c": 6.307}, "sites": [["Cs", "4c", 0, 0.1639, 0.25], ["Cu", "8e", 0.3717, 0, 0], ["I", "4c", 0, 0.6259, 0.25], ["I", "8g", 0.2242, 0.8879, 0.25]], "relaxed_in": "r²SCAN", "starting_structure": "a measured one from the Crystallography Open Database", "before_relaxation": {"space_group": "Cmcm", "cell": {"a": 10.548, "b": 13.172, "c": 6.097}, "sites": [["Cs", "4c", 0, 0.1722, 0.25], ["Cu", "8e", 0.351, 0, 0], ["I", "4c", 0, 0.6204, 0.25], ["I", "8g", 0.217, 0.881, 0.25]]}}, "measured": ["Measured at an unlisted temperature: a = 10.548 Å, b = 13.172 Å and c = 6.097 Å (Jiang et al., RSC Advances, 2023; COD 7246302). The relaxed volume is 1.2% larger. In the measured cell, the relaxed fractional coordinates put every atom within 0.22 Å of its measured place. One Cu atom's 3 nearest Cu in the measured crystal lie at a mean of 3.08 Å, and in the relaxed one the same atoms lie at a mean of 2.97 Å. Either the calculation or the measurement may be at fault, since published coordinates are often much less sure than the cell."], "notes_on_the_results": {"notes": ["Relaxed CsCu₂I₃: space group Cmcm, 12 atoms in the primitive cell, 35.73 Å³ per atom, 4.96 g/cm³", "Neighbours: Cs has 10 I at 3.95 to 4.34 Å [2 more I at 5.10 Å]. Cu has 3 Cu (1 at 2.60 and 2 at 3.15 Å) and 4 I (2 at 2.64 and 2 at 2.65 Å) [CuI₄ tetrahedron, angles 106 to 121°]. I1 has 4 Cu at 2.65 Å and 2 Cs at 4.23 Å. I2 has 2 Cu at 2.64 Å (73° apart) and 4 Cs (2 at 3.95, 1 at 4.10 and 1 at 4.34 Å).", "DFT ends in this structure both from the starting structure and from a learned potential's guess.", "Formation energy: −0.740 eV per atom, from bcc Cs (space group Im-3m), fcc Cu (space group Fm-3m) and solid I₂ (space group Cmce).", "Magnetism: no moments survive from a start with parallel spins.", "Band gap (r²SCAN): 2.36 eV, direct, at Γ.", "Band gap in r²SCAN, with spin–orbit coupling: 2.30 eV, against 2.36 eV without it. With it the gap is direct, or nearly so.", "In r²SCAN the coupling raises the formation energy by 0.014 eV per atom, to −0.726."]}, "run_times": {"this_calculation": ["r²SCAN single point, 3 runs (12 atoms): from 7 s (16 k-points) to 23 s (24 k-points, spin-polarised) on 4 vCPUs, summing to 53 s.", "r²SCAN relaxation, 2 runs (12 atoms): 19 s (24 k-points, 7 steps) and 23 s (16 k-points, 8 steps) on 4 vCPUs (AMD EPYC).", "r²SCAN relaxation (12 atoms, 90 k-points, 2 steps): 9 s on 16 vCPUs (AMD EPYC).", "r²SCAN single point with band energies (12 atoms, 24 k-points, bands at 48 k-points): 10 s on 16 vCPUs (Intel Xeon).", "r²SCAN single point with band energies (12 atoms, 24 k-points, bands at 4 k-points): 7 s on 4 vCPUs (AMD EPYC).", "r²SCAN+SOC single point with band energies (12 atoms, 16 k-points, bands at 10 k-points): 17 s on 16 vCPUs (Intel Xeon).", "Together these used 16 vCPU-minutes."]}}